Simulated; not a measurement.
{"series": "Responses to fields and strains: GaN with n Sc on cation sites, in a cell of 48 formula units, as a film at -1% strain", "what_changes": "the number n", "about": "These values are gathered from the members' own records, and the series may have further members that aren't given here. A pair of members is compared in the methods that have both. The methods disagree on it if two put it in opposite orders, each by more than any stated margin, and it's otherwise too close to tell if one is within that margin. Signs are counted likewise. A percentage is null where the mean size is within the margin. Agreement between methods doesn't show that they're right.", "quantities": [{"quantity": "the wurtzite phase's static permittivity along c", "methods_and_checks": ["DFT, for one domain at 0 K, from structures that the learned potential PET-MAD proposed. Each functional has its own relaxations. Against measurements, the static permittivity of stress-free cells in r²SCAN+rVV10 had errors of +0 to +1% (2 values) in GaN."], "members": [{"member": "n = 0 (Ga48N48)", "r²SCAN+rVV10": 10.42, "r²SCAN": 10.52, "PBEsol": 11.04, "LDA": 10.57}, {"member": "n = 4 (Ga44Sc4N48)", "r²SCAN+rVV10": 10.88, "r²SCAN": 10.98, "PBEsol": 11.52, "LDA": 11.07}, {"member": "n = 8 (Ga40Sc8N48)", "r²SCAN+rVV10": 11.38, "r²SCAN": 11.48, "PBEsol": 12.03, "LDA": 11.61}, {"member": "n = 12 (Ga36Sc12N48)", "r²SCAN+rVV10": 12.04, "r²SCAN": 12.12, "PBEsol": 12.71, "LDA": 12.32}, {"member": "n = 16 (Ga32Sc16N48)", "r²SCAN+rVV10": 12.55, "r²SCAN": 12.61, "PBEsol": 13.24, "LDA": 12.88}, {"member": "n = 20 (Ga28Sc20N48)", "r²SCAN+rVV10": 13.05, "r²SCAN": 13.08, "PBEsol": 13.78, "LDA": 13.46}, {"member": "n = 24 (Ga24Sc24N48)", "r²SCAN+rVV10": 14.41, "r²SCAN": 14.26, "PBEsol": 15.19, "LDA": 15.19}], "agreement": {"margin": 0.05, "all methods": {"on_each_member's_sign": {"agree": 7, "disagree": 0}, "on_each_pair's_order": {"agree": 21, "disagree": 0}}, "r²SCAN against r²SCAN+rVV10": {"on_each_member's_sign": {"agree": 7, "disagree": 0}, "on_each_pair's_order": {"agree": 21, "disagree": 0}, "mean_difference": 0.0457, "mean_absolute_difference_as_percent_of_the_mean_size": 0.7, "mean_absolute_difference_in_changes_between_members_as_percent_of_their_mean_size": 5.3}, "PBEsol against r²SCAN+rVV10": {"on_each_member's_sign": {"agree": 7, "disagree": 0}, "on_each_pair's_order": {"agree": 21, "disagree": 0}, "mean_difference": 0.683, "mean_absolute_difference_as_percent_of_the_mean_size": 5.6, "mean_absolute_difference_in_changes_between_members_as_percent_of_their_mean_size": 4.0}, "LDA against r²SCAN+rVV10": {"on_each_member's_sign": {"agree": 7, "disagree": 0}, "on_each_pair's_order": {"agree": 21, "disagree": 0}, "mean_difference": 0.339, "mean_absolute_difference_as_percent_of_the_mean_size": 2.8, "mean_absolute_difference_in_changes_between_members_as_percent_of_their_mean_size": 13.9}}}, {"quantity": "the wurtzite phase's e33, in C/m²", "methods_and_checks": ["DFT, for one domain at 0 K, from structures that the learned potential PET-MAD proposed. Each functional has its own relaxations. This quantity wasn't checked against measurements in GaN."], "members": [{"member": "n = 0 (Ga48N48)", "r²SCAN+rVV10": 0.69, "r²SCAN": 0.62, "PBEsol": 0.65, "LDA": 0.71}, {"member": "n = 4 (Ga44Sc4N48)", "r²SCAN+rVV10": 0.82, "r²SCAN": 0.76, "PBEsol": 0.78, "LDA": 0.85}, {"member": "n = 8 (Ga40Sc8N48)", "r²SCAN+rVV10": 0.98, "r²SCAN": 0.92, "PBEsol": 0.94, "LDA": 1.01}, {"member": "n = 12 (Ga36Sc12N48)", "r²SCAN+rVV10": 1.24, "r²SCAN": 1.16, "PBEsol": 1.19, "LDA": 1.29}, {"member": "n = 16 (Ga32Sc16N48)", "r²SCAN+rVV10": 1.41, "r²SCAN": 1.31, "PBEsol": 1.36, "LDA": 1.47}, {"member": "n = 20 (Ga28Sc20N48)", "r²SCAN+rVV10": 1.59, "r²SCAN": 1.48, "PBEsol": 1.55, "LDA": 1.68}, {"member": "n = 24 (Ga24Sc24N48)", "r²SCAN+rVV10": 2.25, "r²SCAN": 2.05, "PBEsol": 2.23, "LDA": 2.52}], "agreement": {"margin": 0.015, "all methods": {"on_each_member's_sign": {"agree": 7, "disagree": 0}, "on_each_pair's_order": {"agree": 21, "disagree": 0}}, "r²SCAN against r²SCAN+rVV10": {"on_each_member's_sign": {"agree": 7, "disagree": 0}, "on_each_pair's_order": {"agree": 21, "disagree": 0}, "mean_difference": -0.0971, "mean_absolute_difference_as_percent_of_the_mean_size": 7.6, "mean_absolute_difference_in_changes_between_members_as_percent_of_their_mean_size": 8.3}, "PBEsol against r²SCAN+rVV10": {"on_each_member's_sign": {"agree": 7, "disagree": 0}, "on_each_pair's_order": {"agree": 21, "disagree": 0}, "mean_difference": -0.04, "mean_absolute_difference_as_percent_of_the_mean_size": 3.1, "mean_absolute_difference_in_changes_between_members_as_percent_of_their_mean_size": 1.7}, "LDA against r²SCAN+rVV10": {"on_each_member's_sign": {"agree": 7, "disagree": 0}, "on_each_pair's_order": {"agree": 21, "disagree": 0}, "mean_difference": 0.0786, "mean_absolute_difference_as_percent_of_the_mean_size": 6.1, "mean_absolute_difference_in_changes_between_members_as_percent_of_their_mean_size": 13.5}}}, {"quantity": "the wurtzite phase's d33 with its plane clamped, in pm/V", "methods_and_checks": ["DFT, for one domain at 0 K, from structures that the learned potential PET-MAD proposed. Each functional has its own relaxations. This quantity wasn't checked against measurements in GaN."], "members": [{"member": "n = 0 (Ga48N48)", "r²SCAN+rVV10": 1.62, "r²SCAN": 1.48, "PBEsol": 1.61, "LDA": 1.65}, {"member": "n = 4 (Ga44Sc4N48)", "r²SCAN+rVV10": 2.19, "r²SCAN": 2.04, "PBEsol": 2.18, "LDA": 2.23}, {"member": "n = 8 (Ga40Sc8N48)", "r²SCAN+rVV10": 2.95, "r²SCAN": 2.77, "PBEsol": 2.96, "LDA": 3.01}, {"member": "n = 12 (Ga36Sc12N48)", "r²SCAN+rVV10": 4.25, "r²SCAN": 3.98, "PBEsol": 4.29, "LDA": 4.39}, {"member": "n = 16 (Ga32Sc16N48)", "r²SCAN+rVV10": 5.44, "r²SCAN": 5.05, "PBEsol": 5.52, "LDA": 5.68}, {"member": "n = 20 (Ga28Sc20N48)", "r²SCAN+rVV10": 6.98, "r²SCAN": 6.4, "PBEsol": 7.14, "LDA": 7.47}, {"member": "n = 24 (Ga24Sc24N48)", "r²SCAN+rVV10": 12.91, "r²SCAN": 11.2, "PBEsol": 13.44, "LDA": 15.58}], "agreement": {"margin": 0.05, "all methods": {"on_each_member's_sign": {"agree": 7, "disagree": 0}, "on_each_pair's_order": {"agree": 21, "disagree": 0}}, "r²SCAN against r²SCAN+rVV10": {"on_each_member's_sign": {"agree": 7, "disagree": 0}, "on_each_pair's_order": {"agree": 21, "disagree": 0}, "mean_difference": -0.489, "mean_absolute_difference_as_percent_of_the_mean_size": 9.4, "mean_absolute_difference_in_changes_between_members_as_percent_of_their_mean_size": 12.6}, "PBEsol against r²SCAN+rVV10": {"on_each_member's_sign": {"agree": 7, "disagree": 0}, "on_each_pair's_order": {"agree": 21, "disagree": 0}, "mean_difference": 0.114, "mean_absolute_difference_as_percent_of_the_mean_size": 2.3, "mean_absolute_difference_in_changes_between_members_as_percent_of_their_mean_size": 4.4}, "LDA against r²SCAN+rVV10": {"on_each_member's_sign": {"agree": 7, "disagree": 0}, "on_each_pair's_order": {"agree": 21, "disagree": 0}, "mean_difference": 0.524, "mean_absolute_difference_as_percent_of_the_mean_size": 10.1, "mean_absolute_difference_in_changes_between_members_as_percent_of_their_mean_size": 19.6}}}, {"quantity": "the wurtzite phase's thickness coupling kt², in %", "methods_and_checks": ["DFT, for one domain at 0 K, from structures that the learned potential PET-MAD proposed. Each functional has its own relaxations. This quantity wasn't checked against measurements in GaN."], "members": [{"member": "n = 0 (Ga48N48)", "r²SCAN+rVV10": 1.2, "r²SCAN": 1.0, "PBEsol": 1.0, "LDA": 1.2}, {"member": "n = 4 (Ga44Sc4N48)", "r²SCAN+rVV10": 1.8, "r²SCAN": 1.6, "PBEsol": 1.6, "LDA": 1.9}, {"member": "n = 8 (Ga40Sc8N48)", "r²SCAN+rVV10": 2.8, "r²SCAN": 2.4, "PBEsol": 2.5, "LDA": 2.9}, {"member": "n = 12 (Ga36Sc12N48)", "r²SCAN+rVV10": 4.7, "r²SCAN": 4.1, "PBEsol": 4.4, "LDA": 4.9}, {"member": "n = 16 (Ga32Sc16N48)", "r²SCAN+rVV10": 6.5, "r²SCAN": 5.6, "PBEsol": 6.0, "LDA": 6.8}, {"member": "n = 20 (Ga28Sc20N48)", "r²SCAN+rVV10": 8.8, "r²SCAN": 7.5, "PBEsol": 8.3, "LDA": 9.5}, {"member": "n = 24 (Ga24Sc24N48)", "r²SCAN+rVV10": 18.6, "r²SCAN": 15.4, "PBEsol": 18.2, "LDA": 22.6}], "agreement": {"margin": 0.15, "all methods": {"on_each_member's_sign": {"agree": 7, "disagree": 0}, "on_each_pair's_order": {"agree": 21, "disagree": 0}}, "r²SCAN against r²SCAN+rVV10": {"on_each_member's_sign": {"agree": 7, "disagree": 0}, "on_each_pair's_order": {"agree": 21, "disagree": 0}, "mean_difference": -0.971, "mean_absolute_difference_as_percent_of_the_mean_size": 15.3, "mean_absolute_difference_in_changes_between_members_as_percent_of_their_mean_size": 16.7}, "PBEsol against r²SCAN+rVV10": {"on_each_member's_sign": {"agree": 7, "disagree": 0}, "on_each_pair's_order": {"agree": 21, "disagree": 0}, "mean_difference": -0.343, "mean_absolute_difference_as_percent_of_the_mean_size": 5.4, "mean_absolute_difference_in_changes_between_members_as_percent_of_their_mean_size": 2.3}, "LDA against r²SCAN+rVV10": {"on_each_member's_sign": {"agree": 7, "disagree": 0}, "on_each_pair's_order": {"agree": 21, "disagree": 0}, "mean_difference": 0.771, "mean_absolute_difference_as_percent_of_the_mean_size": 12.2, "mean_absolute_difference_in_changes_between_members_as_percent_of_their_mean_size": 19.2}}}, {"quantity": "the wurtzite phase's C33, in GPa", "methods_and_checks": ["DFT, for one domain at 0 K, from structures that the learned potential PET-MAD proposed. Each functional has its own relaxations. Against measurements, the stiffness of stress-free cells in r²SCAN+rVV10 had errors of −2 to +5% (5 values) in GaN."], "members": [{"member": "n = 0 (Ga48N48)", "r²SCAN+rVV10": 426.0, "r²SCAN": 421.0, "PBEsol": 403.0, "LDA": 431.0}, {"member": "n = 4 (Ga44Sc4N48)", "r²SCAN+rVV10": 376.0, "r²SCAN": 372.0, "PBEsol": 356.0, "LDA": 380.0}, {"member": "n = 8 (Ga40Sc8N48)", "r²SCAN+rVV10": 333.0, "r²SCAN": 331.0, "PBEsol": 316.0, "LDA": 336.0}, {"member": "n = 12 (Ga36Sc12N48)", "r²SCAN+rVV10": 292.0, "r²SCAN": 292.0, "PBEsol": 278.0, "LDA": 293.0}, {"member": "n = 16 (Ga32Sc16N48)", "r²SCAN+rVV10": 259.0, "r²SCAN": 260.0, "PBEsol": 247.0, "LDA": 258.0}, {"member": "n = 20 (Ga28Sc20N48)", "r²SCAN+rVV10": 228.0, "r²SCAN": 231.0, "PBEsol": 218.0, "LDA": 225.0}, {"member": "n = 24 (Ga24Sc24N48)", "r²SCAN+rVV10": 175.0, "r²SCAN": 183.0, "PBEsol": 166.0, "LDA": 162.0}], "agreement": {"margin": 1.5, "all methods": {"on_each_member's_sign": {"agree": 7, "disagree": 0}, "on_each_pair's_order": {"agree": 21, "disagree": 0}}, "r²SCAN against r²SCAN+rVV10": {"on_each_member's_sign": {"agree": 7, "disagree": 0}, "on_each_pair's_order": {"agree": 21, "disagree": 0}, "mean_difference": 0.143, "mean_absolute_difference_as_percent_of_the_mean_size": 1.1, "mean_absolute_difference_in_changes_between_members_as_percent_of_their_mean_size": 5.0}, "PBEsol against r²SCAN+rVV10": {"on_each_member's_sign": {"agree": 7, "disagree": 0}, "on_each_pair's_order": {"agree": 21, "disagree": 0}, "mean_difference": -15.0, "mean_absolute_difference_as_percent_of_the_mean_size": 5.0, "mean_absolute_difference_in_changes_between_members_as_percent_of_their_mean_size": 6.0}, "LDA against r²SCAN+rVV10": {"on_each_member's_sign": {"agree": 7, "disagree": 0}, "on_each_pair's_order": {"agree": 21, "disagree": 0}, "mean_difference": -0.571, "mean_absolute_difference_as_percent_of_the_mean_size": 1.4, "mean_absolute_difference_in_changes_between_members_as_percent_of_their_mean_size": 6.4}}}]}